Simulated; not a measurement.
{"formula": "KCuZrTeSe2", "space_group": "Cmcm", "property": "Bader charges", "method": {"name": "r²SCAN+rVV10, with Bader's analysis of the density", "program": "our DFT code", "known_error": "In our tests on over 100 crystals, our DFT code's and VASP's mean charges of an element differed by 0.01 e in the median, and by about 0.3 e at most, in perchlorates, where our DFT code's match a calculation with all the electrons."}, "notes": ["A Bader charge is not an oxidation state: in a salt it's usually smaller, and in an alloy it also counts how the atoms share the space.", "Our own script averages the atoms' charges, and gives any maximum of the density on a bond between two like atoms of a non-metal or metalloid to those atoms.", "The values leave out spin–orbit coupling.", "The remaining notes are on the crystal's structure and ground state.", "r²SCAN+rVV10 puts Cu's and Ag's filled d levels too high, so such a compound's gap is typically 0.6 to 1.1 eV too narrow, and can close."], "values": {"mean_charges_e": {"K": 0.81, "Cu": 0.23, "Zr": 1.96, "Te": -0.85, "Se": -1.07}, "mean_basin_volumes_Å3": {"K": 21.4, "Cu": 14.3, "Zr": 14.0, "Te": 37.5, "Se": 35.2}}, "structure": {"cell": {"a": 3.939, "b": 15.165, "c": 10.554}, "sites": [["K", "4c", 0, 0.2296, 0.25], ["Cu", "4c", 0, 0.5266, 0.25], ["Zr", "4a", 0, 0, 0], ["Te", "4c", 0, 0.9162, 0.25], ["Se", "8f", 0, 0.3842, 0.5616]], "relaxed_in": "r²SCAN+rVV10", "starting_structure": "a calculated one from the Open Quantum Materials Database"}, "ground_state": {"method": "r²SCAN+rVV10", "program": "our DFT code", "energy_above_hull_meV_per_atom": 17, "magnetic_order": "none"}, "notes_on_the_results": {"notes": ["The remaining notes are on the crystal's structure and ground state.", "Spin–orbit coupling takes the ground state's density of states at the Fermi level from 0.00 to 0.04 per eV per atom."]}, "run_times": {"this_property": ["Our DFT code, r²SCAN+rVV10 single point with Bader charges (12 atoms, 375 k-points): 19 s on 16 vCPUs (Intel Xeon)."]}}